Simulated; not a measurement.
{"formula": "LaPd2Zn10", "space_group": "Fmmm", "property": "Bader charges", "method": {"name": "r²SCAN, with Bader's analysis of the density", "program": "our DFT code", "known_error": "In our tests on over 100 crystals, our DFT code's and VASP's mean charges of an element differed by 0.01 e in the median, and by about 0.3 e at most, in perchlorates, where our DFT code's match a calculation with all the electrons."}, "notes": ["Sites are numbered by element in the order of the structure's list, and are given only where an element's atoms differ by 0.05 e or more.", "A Bader charge is not an oxidation state: in a salt it's usually smaller, and in an alloy it also counts how the atoms share the space.", "Our own script averages the atoms' charges, and gives any maximum of the density on a bond between two like atoms of a non-metal or metalloid to those atoms.", "Electrons between the atoms, as in an electride, count as an atom's unless the density has a maximum there."], "values": {"mean_charges_e": {"La": 1.45, "Pd": -0.67, "Zn": -0.01}, "charges_of_unlike_sites_e": {"Zn1": -0.19, "Zn2": 0.01, "Zn3": 0.05}, "mean_basin_volumes_Å3": {"La": 21.7, "Pd": 17.8, "Zn": 15.2}}, "structure": {"cell": {"a": 5.293, "b": 12.531, "c": 12.632}, "sites": [["La", "4a", 0, 0, 0], ["Pd", "8d", 0.25, 0, 0.25], ["Zn", "8e", 0.25, 0.25, 0], ["Zn", "16m", 0, 0.1129, 0.3868], ["Zn", "16m", 0, 0.1741, 0.1801]], "relaxed_in": "r²SCAN", "starting_structure": "a calculated one from the Alexandria database"}, "ground_state": {"method": "r²SCAN", "program": "our DFT code", "energy_above_hull_meV_per_atom": 88, "magnetic_order": "none"}, "run_times": {"this_property": ["Our DFT code, r²SCAN single point with Bader charges (13 atoms, 500 k-points): 12 s on 16 vCPUs (AMD EPYC)."]}}